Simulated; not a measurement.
{"formula": "Zn2Ga3Al", "space_group": "Cmmm", "property": "optical response and colour of a metal", "method": {"name": "r²SCAN", "program": "dft", "known_error": "In our tests on 21 metals, its reflectance near 633 nm missed the measured one by 4 percentage points in the median, but by 19 to 28 in copper, TiN and AuAl₂, and in an earlier test by 38 in VN."}, "notes": ["The spectrum is that of independent particles, without local fields or spin–orbit coupling. The free electrons' damping isn't calculated, but taken as 0.1 eV. The transitions between bands are smeared by 0.1 eV, and their lifetimes, which would smooth peaks and dips, are left out.", "A reflectance is a flat surface's at normal incidence, and the colour is that of its mirror reflection in daylight. They and ε are means over polarisations. The film is free-standing and has that mean ε, and the sunlight is AM1.5G. The sphere is far smaller than the wavelength, and a value for a range is a mean over photon energy.", "The lowest plasmon is taken as the first energy at which ε₁ rises through zero with an ε₂ under 2, or under 5 if that zero is sharp. The strongest peak of energy loss can lie far higher. Over 8 eV ε₁ often grazes zero, so the plasmon can be many eV wide, and another zero could have counted. Its energy hasn't been tested against measurement."], "structure": {"cell": {"a": 5.133, "b": 7.715, "c": 5.118}, "sites": [["Zn", "4i", 0, 0.3355, 0], ["Ga", "2c", 0.5, 0, 0.5], ["Ga", "4j", 0, 0.167, 0.5], ["Al", "2a", 0, 0, 0]], "relaxed_in": "r²SCAN", "starting_structure": "a calculated one from the Alexandria database"}, "values": {"unscreened_plasma_energy_of_free_electrons_eV": 11.37, "least_unscreened_plasma_energy_over_polarisations_eV": 11.23, "polarisation_of_plasmon_and_onset": "none, as they are those of the mean ε", "lowest_plasmon_eV": 13.68, "interband_onset_eV": null, "reflectance_percent": {"450 nm": 89, "550 nm": 88, "633 nm": 87, "650 nm": 86}, "permittivity_at_633_nm": {"ε1": -45, "ε2": 27}, "interband_ε2": {"0.5 eV": 48, "0.75 eV": 19, "1 eV": 34, "1.25 eV": 43, "1.5 eV": 36, "2 eV": 23, "3 eV": 6.9, "5 eV": 1.7}, "plasmonic_quality_−ε1/ε2_at_633_nm": 1.7, "colour_CIELAB": {"L*": 95, "a*": 0, "b*": -1, "C*": 1}, "sunlight_absorbed_by_an_opaque_piece_percent": 11, "daylight_through_a_10_nm_film_percent": 10, "width_of_hyperbolic_range_eV": 0.0, "absorption_of_a_small_sphere_in_water_um2_per_um3": {"400 to 700 nm": 3.6, "700 to 1350 nm": 1.0}, "mean_interband_ε2_from_800_to_2500_nm": 33}, "ground_state": {"method": "r²SCAN", "program": "dft", "energy_above_hull_meV_per_atom": 142, "magnetic_order": "none"}, "notes_on_the_results": {"notes": ["The free electrons' plasma energy is 11.37 eV (11.6 along a, 11.3 along b and 11.2 along c). With the transitions between bands, the lowest plasmon lies at 13.68 eV, where the mean ε₁ rises through zero and ε₂, with the free electrons' part, is 0.26.", "Up to 8 eV, the mean ε₂ of the transitions between bands has a local peak of 45 at 1.3 eV. It is already over 1 at 0.3 eV, the lowest energy that is looked at, so no onset is given. A clear window, in which it stays under 1 just above the plasmon, is looked for only where the plasmon lies under 5 eV.", "At 633 nm, depending on the polarisation, it reflects 87% along a, 89% along b and 84% along c, a contrast of 5 points.", "The absorption of a small sphere of it in water has no strong, clear peak between 0.5 and 5 eV, but rises to 49 μm² per μm³ by 5 eV. The sphere's plasmon needs ε₁ near −3.5 and a small ε₂."]}, "run_times": {"this_property": ["r²SCAN single point with independent-particle optics (6 atoms, 576 k-points, 288-point k-mesh for the optics, 66 bands, k·p interpolation between the k-points): 85 s on 4 vCPUs (AMD EPYC)."]}}